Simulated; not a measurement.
{"formula": "W3MoCr4", "space_group": "P4/mmm", "property": "optical response and colour of a metal", "method": {"name": "r²SCAN", "program": "dft", "known_error": "In our tests on 21 metals, its reflectance near 633 nm missed the measured one by 4 percentage points in the median, but by 19 to 28 in copper, TiN and AuAl₂, and in an earlier test by 38 in VN."}, "notes": ["The spectrum is that of independent particles, without local fields or spin–orbit coupling. The free electrons' damping isn't calculated, but taken as 0.1 eV. The transitions between bands are smeared by 0.1 eV, and their lifetimes, which would smooth peaks and dips, are left out.", "A reflectance is a flat surface's at normal incidence, and the colour is that of its mirror reflection in daylight. They and ε are means over polarisations. The film is free-standing and has that mean ε, and the sunlight is AM1.5G. The sphere is far smaller than the wavelength, and a value for a range is a mean over photon energy.", "These are the figures of the magnetic order that is given, and can change much with that order. The plasma energy and colour can be far off if the moments are false.", "The lowest plasmon is taken as the first energy at which ε₁ rises through zero with an ε₂ under 2, or under 5 if that zero is sharp. The strongest peak of energy loss can lie far higher. Over 8 eV ε₁ often grazes zero, so the plasmon can be many eV wide, and another zero could have counted. Its energy hasn't been tested against measurement.", "The remaining notes are on the crystal's structure and ground state.", "r²SCAN puts the magnetic metals Cr, Fe and Co too low in energy beside many of their compounds, so one that has been made can seem unstable, most of all where that element is among its competing phases."], "caution": "The crystal's structure or ground state is in some doubt; see the notes after the results.", "values": {"unscreened_plasma_energy_of_free_electrons_eV": 5.36, "least_unscreened_plasma_energy_over_polarisations_eV": 5.16, "polarisation_of_plasmon_and_onset": "none, as they are those of the mean ε", "lowest_plasmon_eV": 12.1, "interband_onset_eV": null, "reflectance_percent": {"450 nm": 60, "550 nm": 59, "633 nm": 57, "650 nm": 57}, "permittivity_at_633_nm": {"ε1": 7.7, "ε2": 31}, "interband_ε2": {"0.5 eV": 32, "0.75 eV": 48, "1 eV": 56, "1.25 eV": 53, "1.5 eV": 35, "2 eV": 31, "3 eV": 26, "5 eV": 22}, "colour_CIELAB": {"L*": 81, "a*": -1, "b*": -1, "C*": 2}, "sunlight_absorbed_by_an_opaque_piece_percent": 37, "daylight_through_a_10_nm_film_percent": 12, "width_of_hyperbolic_range_eV": 0.0, "absorption_of_a_small_sphere_in_water_um2_per_um3": {"400 to 700 nm": 8.3, "700 to 1350 nm": 3.4}, "mean_interband_ε2_from_800_to_2500_nm": 49}, "structure": {"cell": {"a": 3.009, "c": 12.046}, "sites": [["W", "1a", 0, 0, 0], ["W", "2g", 0, 0, 0.2501], ["Mo", "1b", 0, 0, 0.5], ["Cr", "2h", 0.5, 0.5, 0.125], ["Cr", "2h", 0.5, 0.5, 0.3754]], "relaxed_in": "r²SCAN", "starting_structure": "a calculated one from the Alexandria database"}, "ground_state": {"method": "r²SCAN", "program": "dft", "energy_above_hull_meV_per_atom": 157, "magnetic_order": "ferrimagnetic", "kind_of_order_is_decided_in_this_method": false}, "notes_on_the_results": {"notes": ["The free electrons' plasma energy is 5.36 eV (5.5 across c and 5.2 along c). The mean ε₁ first rises through zero at 0.78 eV, but with an ε₂ of 53 that is too damped to count as a plasmon. The lowest zero that is sharp, or has little loss, is the plasmon at 12.10 eV.", "Up to 8 eV, the mean ε₂ of the transitions between bands has local peaks of 67 at 1.1 eV and 24 at 4.8 eV. It is already over 1 at 0.3 eV, the lowest energy that is looked at, so no onset is given. A clear window, in which it stays under 1 just above the plasmon, is looked for only where the plasmon lies under 5 eV.", "The absorption of a small sphere of it in water has no strong, clear peak between 0.5 and 5 eV, but rises to 22 μm² per μm³ by 5 eV. The sphere's plasmon needs ε₁ near −3.5 and a small ε₂.", "From 3.10 eV to 3.18 eV, ε₁ is negative for one polarisation and positive for another. But to count as hyperbolic it has to be larger in size than ε₂ in both, and no such range is 0.05 eV wide. Within that stretch it comes nearest at 3.12 eV, where ε is 0.35 + 26i across c and −0.39 + 27i along c.", "The remaining notes are on the crystal's structure and ground state.", "The magnetic order is undecided, since the lowest states are too close to rank with confidence. DFT often gives a metal weak moments that the real one lacks, so this one's may not be real."]}, "run_times": {"this_property": ["r²SCAN single point with independent-particle optics (8 atoms, 768 k-points, 192-point k-mesh for the optics, 133 bands, k·p interpolation between the k-points, spin-polarised): 3.0 min on 4 vCPUs (AMD EPYC)."]}}